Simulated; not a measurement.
{"formula": "InCl3", "space_group": "C2/m", "property": "a structure, formation energy and energy above competing phases from up to four learned potentials", "method": {"name": "a look by learned potentials, starting from the crystal as relaxed in r²SCAN+rVV10", "program": "UPET 0.3.1; MACE 0.3.16; ASE 3.30", "run_in": "the learned potential PET-MAD", "as_run": ["Learned potentials relaxed the crystal again, with its symmetry kept, so the structure and all values here come from their relaxations and not from DFT's. They give no moments and no gap. This is PET-MAD's structure."], "in_general": "Up to four learned potentials, and not DFT, relax the crystal, its elements and its likeliest competing phases: PET-MAD 1.6 and PET-OMATPES, which learned r²SCAN, and PET-OMat and MACE-MPA-0, which learned PBE. The first that suits it gives the values. None has dispersion or tells magnetic orders apart. For nine in ten dense, nonmagnetic crystals, volume was within 1% of r²SCAN's, and energy above competing phases within 25 meV per atom. ASE relaxes each structure, and our own scripts compare their energies. A gas is taken as a solid, with a fixed correction to r²SCAN's gas in the potentials that learned that functional.", "caveats": ["This crystal's bonds form no network in three dimensions. If its parts are held together only weakly, the volume can be far off, since the energy then changes little with the gaps between them and no potential has dispersion."]}, "notes": ["potential | learned from | space group | volume (Å³ per atom) | formation energy (eV per atom) | height above the lowest mixture (meV per atom)", "Fixed settings of the potentials' relaxations of a crystal and its competing phases, unless a run says otherwise: BFGS moves the atoms and the cell together, in steps of up to 0.15 Å, until the forces are under 0.003 eV/Å or ten energies in a row lie within 0.04 meV per atom. It stops after 300 steps, or fewer in a cell of over 20 atoms, and has then settled only if its energy moved by under 2 meV per atom in the last fifth of those steps."], "caution": "Some of these results are doubtful; see the notes after them.", "values": {"volume_in_a_learned_potential_at_its_own_relaxed_structure_in_Å³_per_atom": 27.66, "formation_energy_in_a_learned_potential_at_its_own_relaxed_structures_in_eV_per_atom": -1.4, "energy_above_competing_phases_in_a_learned_potential_at_its_own_relaxed_structures_in_meV_per_atom": -339}, "structure": {"cell": {"a": 6.413, "b": 11.092, "c": 6.277, "beta": 109.52}, "sites": [["In", "4g", 0, 0.1664, 0], ["Cl", "4i", 0.2269, 0, 0.2457], ["Cl", "8j", 0.2458, 0.1751, 0.758]], "relaxed_in": "r²SCAN+rVV10", "starting_structure": "a calculated one from the Materials Cloud three-dimensional crystals database, as copied in the data set Massive Atomic Diversity"}, "notes_on_the_results": {"notes": ["Learned potentials relaxed the crystal again, with its symmetry kept, so the structure and all values here come from their relaxations and not from DFT's. They give no moments and no gap. This is PET-MAD's structure.", "Relaxed InCl₃: space group C2/m, 8 atoms in the primitive cell, 27.66 Å³ per atom, 3.32 g/cm³", "{\"group\": \"C2/m\", \"cell\": {\"a\": 6.481, \"b\": 11.205, \"c\": 6.446, \"beta\": 108.99}, \"sites\": [[\"In\", \"4g\", 0, 0.1666, 0], [\"Cl\", \"4i\", 0.2193, 0, 0.2383], [\"Cl\", \"8j\", 0.2456, 0.1778, 0.764]]}", "Neighbours: In has 6 Cl at 2.54 Å [InCl₆ octahedron, angles 85 to 94°]. Cl1 has 2 In at 2.54 Å (95° apart). Cl2 has 2 In at 2.54 Å (95° apart). The shortest In–In distance is 3.73 Å.", "The strongest bonds, judged by their lengths, form layers, and the shortest contact between those is Cl–Cl at 3.79 Å.", "PET-MAD | r²SCAN | C2/m | 27.66 | −1.400 | −339", "PET-OMATPES | r²SCAN | C2/m | 28.05 | −1.385 | −337", "PET-OMat | PBE | C2/m | 31.30 | −1.108 | −256", "MACE-MPA-0 | PBE | C2/m | 32.19 | −1.104 | −255", "Each potential's energies are on its own scale. It relaxed the elements too, and the listed phase that was likeliest to compete: one compound of another formula. In PET-MAD the energy above these competing phases is −339 meV per atom, which is the height above the mixture.", "In each potential, the lowest mixture is 83% In₃Cl₇ (structure by analogy, space group Pna2_1) and 17% elemental Cl (based on a solid in space group Cmce), by atoms.", "In PET-OMat and MACE-MPA-0, which learned PBE, the volume is at least 11% larger than in PET-MAD and PET-OMATPES, which learned r²SCAN, where about 2% is usual. This crystal's bonds form no network in three dimensions. If its parts are held together only weakly, the volume can be far off, since the energy then changes little with the gaps between them and no potential has dispersion.", "Relaxing the crystal took 18 steps in PET-MAD, 18 steps in PET-OMATPES (from PET-MAD's result), 27 steps in PET-OMat and 28 steps in MACE-MPA-0."]}, "run_times": {"this_calculation": ["The learned potentials MACE-MPA-0, PET-MAD, PET-OMat and PET-OMATPES, relaxation in each, 6 runs: from 29 s (1 atom) to 99 s (40 atoms) on 4 vCPUs, summing to 4.7 min."]}}